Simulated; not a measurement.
{"formula": "Mg2GeO4", "space_group": "Fddd", "property": "refractive index and optical absorption", "method": {"name": "r²SCAN by independent particles, moved to HSE06's gap, without excitons, local fields, phonons or spin–orbit coupling", "program": "dft", "known_error": "In our tests on 54 crystals with direct gaps over 1.2 eV, it missed the refractive index measured below the gap by 3% on average, while Abbe numbers were about a quarter too high, and absorption near the edge was often only half the measured."}, "notes": ["The remaining notes are on the crystal's structure and ground state.", "The gap in r²SCAN is typically 20 to 30% too narrow, by our tests."], "structure": {"origin_choice": 2, "cell": {"a": 5.995, "b": 9.602, "c": 10.804}, "sites": [["Mg", "16f", 0.125, 0.4314, 0.125], ["Ge", "8a", 0.125, 0.125, 0.125], ["O", "32h", 0.0343, 0.2529, 0.4572]], "relaxed_in": "r²SCAN", "starting_structure": "a calculated one from the Alexandria database"}, "values": {"refractive_index_at_long_wavelengths": 1.73, "electronic_permittivity": 2.98, "refractive_index_at_589_nm": 1.75, "refractive_index_at_589_nm_by_polarisation": {"along a": 1.75, "along b": 1.79, "along c": 1.71}, "birefringence_at_long_wavelengths": 0.071, "birefringence_at_589_nm": 0.075, "abbe_number": 49, "onset_of_direct_absorption_at_1_per_μm_eV": 5.06, "onset_above_band_gap_eV": 0.07, "onset_of_direct_absorption_at_10_per_μm_eV": 5.94, "direct_absorption_at_589_nm_per_μm": 0, "efficiency_of_an_ideal_solar_cell_0.5_μm_thick_by_direct_absorption_percent": 0.0}, "measured": ["Measured on Mg2GeO4 (Fd-3m): refractive index 1.769 (powder, at 589 nm, grain immersion in white light).", "Measured on Mg2GeO4 (spinel, Fd-3m): refractive index 1.768 (at 589 nm)."], "ground_state": {"method": "r²SCAN", "program": "dft", "energy_above_hull_meV_per_atom": 127, "magnetic_order": "none"}, "notes_on_the_results": {"notes": ["Every transition is moved up by 1.03 eV, which makes the least direct gap 5.02 eV, as in HSE06. The band gap in HSE06 is 4.99 eV, and without phonons nothing is absorbed between the two.", "The transition across r²SCAN's least direct gap, at Γ, is allowed: its Kane energy 2|p|²/m is 2.65 eV, as a mean over polarisations (7.9 along a, 0.00 along b and 0.00 along c).", "Some polarisation reaches 1 per μm at 5.02 eV, and at 5.78 eV all of them do, a spread of 0.76 eV. By axis, it is first reached at 5.02 eV along a, 5.47 eV along b and 5.78 eV along c.", "Up to 12 eV, the mean ε₂, smoothed by 0.1 eV, has a peak of 3.4 at 10.1 eV.", "The onsets share the error of HSE06's gap. In our tests on crystals other than halides to which it gave 4 to 6 eV, HSE06 missed 14 measured band gaps by 0.4 eV on average, nearly always too narrow, and 28 edges of absorption by as much, either way.", "The remaining notes are on the crystal's structure and ground state.", "The crystal lies 127 meV per atom above another structure of this formula, a measured one (COD 9010486) in space group Fd-3m."]}, "run_times": {"this_property": ["HSE06 single point with band energies (14 atoms, 32 k-points, bands at 2 k-points): 13 s on 16 vCPUs (AMD EPYC).", "r²SCAN single point with independent-particle optics (14 atoms, 5×5×5 k-mesh, 95 bands, k·p interpolation between the k-points): 46 s on 4 vCPUs (AMD EPYC).", "r²SCAN single point with independent-particle optics (14 atoms, 5×5×5 k-mesh, 1 k-point for the optics, 23 empty bands): 13 s on 4 vCPUs (AMD EPYC).", "Together these used 7.4 vCPU-minutes."]}}